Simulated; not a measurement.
{"formula": "BaZrO3", "space_group": "Pm-3m", "property": "the optical frequencies, with the atoms that move in each", "method": {"name": "lattice dynamics at Γ, starting from the crystal as relaxed in r²SCAN", "program": "our DFT code", "run_in": "r²SCAN", "as_run": ["Our DFT code calculated the vibrations at Γ by perturbation theory in r²SCAN, for the relaxed crystal."], "in_general": "The harmonic frequencies at the zone centre of the primitive cell are calculated in the ground state's own method and magnetic order, for a metal or an insulator. They leave out the longitudinal shift, anharmonicity and the rest of the zone, so they can't show that a crystal is stable. Against 15 or more crystals' measurements, r²SCAN's and HSE06's highest frequency was typically 2 or 3% off, more if soft. Our DFT code gives the force constants, or VASP the forces on displaced atoms, from which our own scripts take them. The scripts impose the crystal's symmetry and the acoustic sum rule, and find the modes."}, "notes": ["Our DFT code calculated the vibrations at Γ by perturbation theory in r²SCAN, for the relaxed crystal."], "values": {"lowest_optical_vibration_at_Γ_in_cm⁻¹": 104, "highest_vibration_at_Γ_without_the_longitudinal_shift_in_cm⁻¹": 495}, "structure": {"cell": {"a": 4.205}, "sites": [["Ba", "1a", 0, 0, 0], ["Zr", "1b", 0.5, 0.5, 0.5], ["O", "3c", 0, 0.5, 0.5]], "relaxed_in": "r²SCAN", "starting_structure": "a measured one from the Crystallography Open Database"}, "notes_on_the_results": {"notes": ["Optical vibrations at Γ in cm⁻¹, each with the element that has the largest share of its kinetic energy: 104 (×3, 45% Ba), 198 (×3, 54% Zr), 199 (×3, 100% O), 495 (×3, 99% O). In a polar crystal these are the transverse frequencies.", "Each element's frequency in cm⁻¹, if one of its atoms moved in every primitive cell, all in step, with the other atoms held, as a root mean square over sites and directions: Ba 86, Zr 158 and O 318. The root mean square of all the frequencies at Γ, with the three acoustic ones as zero, is 259 cm⁻¹."]}, "run_times": {"this_calculation": ["Our DFT code, r²SCAN DFPT Γ-point phonons with their ground state (5 atoms, 128 k-points): 20 s on 4 vCPUs (Intel Xeon)."]}}